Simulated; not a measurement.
{"formula": "PbCu2O2", "space_group": "C2/c", "property": "an insulator's quasiparticle gap, as photoemission measures it", "method": {"name": "G₀W₀, starting from the crystal as relaxed in r²SCAN", "program": "dft", "settings": {"start": "r²SCAN"}, "as_run": ["G₀W₀ from r²SCAN, by the DFT code, on the structure that r²SCAN relaxed in the DFT code, with the screening's full dependence on frequency and without spin–orbit coupling or phonons."], "by_quantity": ["band gap, least direct gap: G₀W₀ from r²SCAN"], "in_general": "One step of many-body perturbation theory corrects a starting functional's band edges for screened exchange and correlation. Excitons, phonons and spin–orbit coupling, which usually lower absorption edges, are left out. Started from r²SCAN it averaged 0.1 eV above 24 simple solids' measured gaps, and started from HSE06 0.3, scattering by 0.2. Those tests extrapolated the basis, where this calculation takes the DFT code's correction for it, and their errors needn't hold where compact d or f levels form a band edge. The DFT code calculates the quasiparticle levels. Our own scripts extrapolate them in k-points, apply the DFT code's correction for the incomplete basis, interpolate the corrections onto the crystal's denser bands, and for heavy atoms may estimate spin–orbit coupling from its effect in r²SCAN."}, "notes": ["G₀W₀ from r²SCAN, by the DFT code, on the structure that r²SCAN relaxed in the DFT code, with the screening's full dependence on frequency and without spin–orbit coupling or phonons."], "caution": "Some of these results are doubtful; see the notes after them.", "values": {"band_gap_by_G₀W₀_from_r²SCAN_in_eV": 1.54, "least_direct_gap_by_G₀W₀_from_r²SCAN_in_eV": 1.63, "excess_of_the_least_direct_gap_over_the_band_gap_by_G₀W₀_from_r²SCAN_in_eV": 0.09}, "structure": {"cell": {"a": 8.125, "b": 8.349, "c": 6.013, "beta": 132.51}, "sites": [["Pb", "4e", 0, 0.3769, 0.25], ["Cu", "4a", 0, 0, 0], ["Cu", "4c", 0.25, 0.25, 0], ["O", "8f", 0.1709, 0.1803, 0.2074]], "relaxed_in": "r²SCAN", "starting_structure": "a measured one from the Crystallography Open Database"}, "notes_on_the_results": {"notes": ["Band gap by G₀W₀: 1.54 eV, indirect, from the zone-boundary point k = (0.5, 0.5, 0) to the zone-boundary point k = (0, 1, 0). The least direct gap is 1.63 eV, at the zone-boundary point k = (0, 1, 0). In r²SCAN the valence-band top is at the zone-boundary point k = (0.5, 0.5, −0.5), where G₀W₀'s band is too near its own top to tell which is higher. Here k is in the reciprocal axes of the conventional cell.", "In r²SCAN, G₀W₀'s two edge states lie 0.87 eV apart. The quasiparticles' weights Z are 0.68 at the top and 0.78 at the bottom.", "Convergence: 90 k-points, with the screening and the empty bands cut off at 100 eV, give an unconverged 1.03 eV between the final edge states. Extrapolating the mesh, from 48 and 90 points, changes that by −0.01 eV. The DFT code's own correction for the incomplete basis, taken from two further runs on that finer mesh, one without it and one with it and with the program's own choice of bands and screening cutoff, changes those states' separation by +0.52 eV. An edge lies between the mesh's points, where the correction is interpolated. The numerical error is about ±0.27 eV, mostly from the basis. That error's share from the basis isn't measured for this crystal, but is taken as 40% of the correction, and at least 0.25 eV.", "The compact d levels of Cu converge very slowly with the basis in GW, so where they form a band edge, the gap rests on the DFT code's correction for that basis, and may be off by a few tenths of an eV. Spin–orbit coupling narrows r²SCAN's gap by 0.10 eV, and with its effect on each edge G₀W₀ would give about 1.43 eV."], "on_the_method": {"caveats": ["The compact d levels of Cu converge very slowly with the basis in GW, so where they form a band edge, the gap rests on the DFT code's correction for that basis, and may be off by a few tenths of an eV.", "An edge lies between the mesh's points, where the correction is interpolated. The numerical error is about ±0.27 eV, mostly from the basis. That error's share from the basis isn't measured for this crystal, but is taken as 40% of the correction, and at least 0.25 eV."], "uncertainty_of_the_calculation": {"band gap": "0.27 eV"}}}, "run_times": {"this_calculation": ["G₀W₀@r²SCAN quasiparticle energies with their ground state, 2 runs (10 atoms, 405 bands, 100 eV screening cutoff): 62 s (48 k-points) and 2.4 min (90 k-points) on 16 vCPUs (Intel Xeon).", "G₀W₀@r²SCAN quasiparticle energies without the basis correction, with their ground state (10 atoms, 90 k-points, 405 bands, 100 eV screening cutoff): 58 s on 16 vCPUs (Intel Xeon).", "G₀W₀@r²SCAN quasiparticle energies with the basis correction, with their ground state (10 atoms, 90 k-points, 282 bands, 100 eV screening cutoff): 3.4 min on 16 vCPUs (Intel Xeon).", "r²SCAN single point with band energies (10 atoms, 144 k-points, bands at 45 k-points): 10 s on 4 vCPUs (Intel Xeon).", "r²SCAN+SOC single point with band energies (10 atoms, 5×5×5 k-mesh, with a search for the band edges over many further k-points): 9 s on 16 vCPUs (AMD EPYC).", "Together these used 2.1 vCPU-hours."]}}